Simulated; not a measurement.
{"formula": "CdTe", "space_group": "F-43m", "property": "the electronic and static permittivities, Born charges and optical vibrations at Γ", "method": {"name": "the dielectric response, starting from the crystal as relaxed in PBE0", "program": "our DFT code", "run_in": "PBE0", "by_quantity": ["birefringence: PBE0, of the electrons alone, at long wavelengths; in size", "refractive index: PBE0, of the electrons alone, at long wavelengths"], "in_general": "Perturbation theory gives the electronic permittivity and, except in most magnets, the Born charges. Where it can't take the ground state's functional, another stands in. Harmonic vibrations give the ions' part. Against measurements, r²SCAN's electronic permittivity was typically 5% off (HSE06's 2%), at worst 31% high or 66% low, and the top frequency 3%. Across 120 crystals, r²SCAN's static permittivity was typically 4% off below 20, and 21% above. Our DFT code gives the electrons' response and force constants. A repeat uses VASP. Our own scripts take slopes where runs give only forces or Berry phases, impose symmetry and sum rules, find the modes, and apply Gonze and Lee's formulas.", "caveats": ["Our DFT code calculated the response to a field and the vibrations at Γ by perturbation theory in PBE0, for the relaxed crystal. The field's k-mesh was a little too coarse. So the response is corrected by two thirds of the change that r²SCAN shows from that mesh to a converged one, since HSE06's electronic permittivity changed by about that share in our tests."]}, "values": {"electronic_permittivity": 6.96, "static_permittivity": 10.1, "refractive_index": 2.638, "birefringence": 0, "lowest_optical_vibration_at_Γ_in_cm⁻¹": 136, "highest_vibration_at_Γ_without_the_longitudinal_shift_in_cm⁻¹": 136, "highest_vibration_at_Γ_with_the_longitudinal_shift_in_cm⁻¹": 164}, "structure": {"cell": {"a": 6.566}, "sites": [["Cd", "4a", 0, 0, 0], ["Te", "4c", 0.25, 0.25, 0.25]], "relaxed_in": "PBE0", "starting_structure": "a measured one from the Crystallography Open Database"}, "notes_on_the_results": {"notes": ["Our DFT code calculated the response to a field and the vibrations at Γ by perturbation theory in PBE0, for the relaxed crystal. The field's k-mesh was a little too coarse. So the response is corrected by two thirds of the change that r²SCAN shows from that mesh to a converged one, since HSE06's electronic permittivity changed by about that share in our tests. Uncorrected, its mean is 6.85.", "Electronic permittivity ε∞, with the ions held: 6.96. Well below the gap and above the vibrations, the mean gives a refractive index of 2.638.", "Born charges in e, as means over directions: Cd +2.25, Te −2.25.", "Static permittivity, with the ions free and the cell held: 10.1. The ions' part comes from the vibration at 136 cm⁻¹, whose kinetic energy is 53% Cd and 47% Te.", "Optical vibrations at Γ, without the longitudinal shift, in cm⁻¹: 136* (×3). Those marked * are infrared-active. With the field that a long polar wave brings, the highest frequency in any direction is 164 cm⁻¹."]}, "run_times": {"this_calculation": ["Our DFT code, PBE0 DFPT Γ-point phonons with their ground state (2 atoms, 7×7×7 k-mesh): 4.7 min on 16 vCPUs (Intel Xeon).", "Our DFT code, PBE0 single point (2 atoms, 5×5×5 k-mesh): 13 s on 16 vCPUs (Intel Xeon).", "Our DFT code, PBE0 DFPT permittivity and Born charges with their ground state (2 atoms, 5×5×5 k-mesh): 96 s on 16 vCPUs (Intel Xeon).", "Our DFT code, PBE0 DFPT permittivity and Born charges with their ground state (2 atoms, 432 k-points): 61 s on 32 vCPUs (Intel Xeon).", "Our DFT code, r²SCAN DFPT permittivity and Born charges with their ground state, 3 runs (2 atoms): from 6 s (5×5×5 k-mesh) to 44 s (7×7×7 k-mesh, 10×10×10 non-uniform k-mesh for the field's response in a reduced basis) on 4 vCPUs (AMD EPYC), summing to 71 s.", "Together these used 2.3 vCPU-hours."]}}